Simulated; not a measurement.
{"formula": "Zn6Ga", "space_group": "R-3", "property": "relaxed structure and formation energy", "method": {"name": "r²SCAN", "program": "dft", "known_error": "On alloys and other crystals with few anions or none in our tests, it missed measured formation enthalpies by 0.05 eV per atom and volumes by 1.5% on average. Its competing phases and elements may have used any of our builds. Put on one zero, their energies agreed within 0.13 meV per atom in nine of ten, but about one magnetic run in fifty ended in another state."}, "notes": ["The hull is built from a list of measured and predicted phases of these elements, in the same method. Most of those were relaxed by a learned potential and then loosely by DFT, which in a few left the potential's cell as it was.", "The states at the Fermi level are averaged over about 0.1 eV.", "The formation energy is relative to hcp Zn and α-Ga.", "Our list of phases has no other structure of this formula, so none was compared."], "structure": {"cell": {"a": 11.11, "c": 3.104}, "sites": [["Zn", "18f", 0.0446, 0.2402, 0.4168], ["Ga", "3a", 0, 0, 0]], "relaxed_in": "r²SCAN", "before_relaxation": {"source": "a calculated one from the Alexandria database", "space_group": "R-3", "cell": {"a": 11.567, "c": 2.926}, "sites": [["Zn", "18f", 0.0567, 0.2485, 0.5391], ["Ga", "3a", 0, 0, 0]]}}, "values": {"formation_energy_eV_per_atom": 0.099, "energy_above_hull_meV_per_atom": 99, "cohesive_energy_eV_per_atom": 1.57, "band_gap_eV": 0.0, "states_at_fermi_level_per_eV_per_atom": 0.23, "unenhanced_sommerfeld_coefficient_mJ_per_K2_per_mol_of_atoms": 0.54, "density_g_per_cm3": 6.94, "volume_Å3_per_atom": 15.8, "magnetic_order": "none", "dimensions_of_bonding": 3, "is_polar": false, "nearest_neighbours_Å": {"Zn–Zn": 2.51, "Zn–Ga": 2.78}, "neighbours": {"Zn": "9 Zn (5 at 2.51 to 2.56 and 4 at 3.10 to 3.12 Å) and 2 Ga at 2.78 and 3.05 Å", "Ga": "12 Zn (6 at 2.78 and 6 at 3.05 Å) and 2 Ga at 3.10 Å"}, "lowest_mixture_of_other_formulas": [{"formula": "Zn", "share_of_atoms": 0.857}, {"formula": "Ga", "share_of_atoms": 0.143}], "energy_above_that_mixture_meV_per_atom": 99}, "notes_on_the_results": {"notes": ["DFT reaches this structure both by itself and after a learned potential has taken the relaxation's first steps. No distortion of lower symmetry was looked for, except any that an order of spins or orbitals brings, so the crystal may be unstable against one.", "No lower state came from starting with parallel spins."]}, "run_times": {"relaxation_and_ground_state": ["The learned potential PET-MAD, first guess at the structure, which DFT may not use (7 atoms): 13 s on 4 vCPUs (Intel Xeon).", "r²SCAN single point, 6 runs (7 atoms): from 6 s (350 k-points, light settings) to 15 s (875 k-points) on 4 vCPUs (AMD EPYC), summing to 65 s.", "r²SCAN relaxation, 3 runs (7 atoms): from 12 s to 13 s (both of those: 432 k-points, 10 steps) on 16 vCPUs (AMD EPYC), summing to 37 s.", "r²SCAN relaxation (7 atoms, 160 k-points, 10 steps): 16 s on 4 vCPUs (AMD EPYC).", "r²SCAN single point with band energies (7 atoms, 448 k-points, bands at 416 k-points): 12 s on 16 vCPUs (AMD EPYC).", "Together these used 19 vCPU-minutes."]}}